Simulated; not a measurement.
{"formula": "KUSiO5(OH)", "space_group": "P2_1", "property": "relaxed structure and formation energy", "method": {"name": "r²SCAN", "program": "dft", "known_error": "On compounds of Pa to Cm in our tests, with or without rVV10, it missed over 50 measured formation enthalpies by 0.07 to 0.08 eV per atom and 147 volumes by 2.2% on average. Its competing phases and elements may have used any of our builds. Put on one zero, their energies agreed within 0.13 meV per atom in nine of ten, but about one magnetic run in fifty ended in another state."}, "notes": ["A learned potential took the relaxation's first steps, and DFT finished it. No distortion of lower symmetry was looked for, except any that an order of spins or orbitals brings, so the crystal may be unstable against one.", "The values with spin–orbit coupling rest on a further run, with no atom moved. All the others leave it out. With Pa to Cm we haven't tested the coupling's effect on the formation energy against measurement, and it can differ much between functionals and between programs.", "The hull is built from a list of measured and predicted phases of these elements, in the same method. Most of those were relaxed by a learned potential and then loosely by DFT, which in a few left the potential's cell as it was.", "In our tests the cohesive energies of Th to Cm missed by up to 1 eV per atom.", "A label such as O1 counts that element's sites, in the structure's order.", "Our list of phases has no other structure of this formula, so none was compared.", "The relaxed crystal is itself among the listed phases, one from the Materials Project.", "Uranium has no stable isotope, so this crystal is radioactive.", "Where empty 5f levels set the gap, that in r²SCAN can be far narrower than a hybrid functional's, and we haven't tested it against measurement.", "With spin–orbit coupling a gap in r²SCAN is usually too narrow, so it needn't be nearer the real one than the gap without."], "structure": {"cell": {"a": 6.609, "b": 7.063, "c": 6.604, "beta": 104.58}, "sites": [["K", "2a", 0.2231, 0, 0.0626], ["U", "2a", 0.1409, 0.6579, 0.5285], ["H", "2a", 0.382, 0.6206, 0.1303], ["Si", "2a", 0.3557, 0.1608, 0.5769], ["O", "2a", 0.1076, 0.6588, 0.2457], ["O", "2a", 0.1578, 0.6611, 0.8074], ["O", "2a", 0.1918, 0.9833, 0.5296], ["O", "2a", 0.1892, 0.3345, 0.5325], ["O", "2a", 0.4767, 0.1687, 0.8278], ["O", "2a", 0.4868, 0.6564, 0.5726]], "relaxed_in": "r²SCAN", "before_relaxation": {"source": "a calculated one from the Alexandria database", "space_group": "P2_1", "cell": {"a": 6.639, "b": 7.097, "c": 6.788, "beta": 103.64}, "sites": [["K", "2a", 0.223, 0, 0.0596], ["U", "2a", 0.1413, 0.6554, 0.5279], ["H", "2a", 0.3771, 0.6149, 0.1543], ["Si", "2a", 0.355, 0.1565, 0.5747], ["O", "2a", 0.1153, 0.6488, 0.2492], ["O", "2a", 0.152, 0.6671, 0.8017], ["O", "2a", 0.1883, 0.9808, 0.5202], ["O", "2a", 0.1905, 0.3328, 0.5411], ["O", "2a", 0.4765, 0.152, 0.8189], ["O", "2a", 0.4851, 0.6573, 0.5732]]}}, "values": {"formation_energy_eV_per_atom": -2.762, "energy_above_hull_meV_per_atom": 0, "cohesive_energy_eV_per_atom": 5.8, "band_gap_eV": 2.55, "gap_is_direct": true, "least_direct_gap_eV": 2.55, "density_g_per_cm3": 4.48, "volume_Å3_per_atom": 14.92, "magnetic_order": "none", "formation_energy_with_spin_orbit_eV_per_atom": -2.776, "band_gap_with_spin_orbit_eV": 2.15, "least_direct_gap_with_spin_orbit_eV": 2.15, "dimensions_of_bonding": 3, "is_polar": true, "nearest_neighbours_Å": {"H–O": 0.97, "Si–O": 1.61, "U–O": 1.82, "K–O": 2.82}, "neighbours": {"K": "8 O at 2.82 to 3.14 Å [1 more O at 3.48 Å]", "U": "7 O (2 at 1.82 and 5 at 2.23 to 2.47 Å, the nearest two 177° apart) [distorted UO₇ pentagonal bipyramid]", "H": "1 O at 0.97 Å, facing 1 O at 2.15 Å (O–H···O 134°)", "Si": "4 O at 1.61 to 1.65 Å [SiO₄ tetrahedron, angles 99 to 115°]", "O1 and O2": "1 U at 1.82 Å and 2 K at 2.82 to 3.08 Å", "O3": "1 Si at 1.63 Å, 2 U at 2.32 and 2.47 Å and 1 K at 3.14 Å", "O4": "1 Si at 1.62 Å and 2 U at 2.31 and 2.46 Å", "O5": "1 H at 0.97 Å, 1 Si at 1.65 Å and 2 K at 2.82 and 3.04 Å", "O6": "1 Si at 1.61 Å, 1 U at 2.23 Å and 1 K at 2.89 Å"}, "shortest_distances_of_other_pairs_Å": {"U–Si": 3.18, "K–Si": 3.48, "U–U": 3.97}, "lowest_mixture_of_other_formulas": [{"formula": "K2U2O7", "space_group": "P2_1", "share_of_atoms": 0.55, "formation_energy_eV_per_atom": -3.075, "structure_is_from": "the Materials Project"}, {"formula": "SiO2", "space_group": "P3_221", "share_of_atoms": 0.3, "formation_energy_eV_per_atom": -3.021, "structure_is_from": "the Materials Project"}, {"formula": "H2O", "space_group": "Cmc2_1", "share_of_atoms": 0.15, "formation_energy_eV_per_atom": -1.045, "structure_is_from": "the Materials Project"}], "energy_above_that_mixture_meV_per_atom": -8}, "notes_on_the_results": {"notes": ["Through its 7 O, U shares edges with 2 U and 1 Si, and corners with 3 Si. Through its 4 O, Si shares an edge with 1 U, and corners with 3 U. That count leaves out K.", "The formation energy is relative to bcc K, α-U, H₂ molecules, diamond Si and O₂ molecules.", "No moments survive from a start with parallel spins.", "The band gap is direct, at the zone-boundary point k = (0.5, 0, 0). The conduction bands are as low at Γ, to within 0.01 eV. Here k is in the reciprocal axes of the conventional cell."]}, "run_times": {"relaxation_and_ground_state": ["The learned potential PET-OMat, first guess at the structure, which DFT may not use (20 atoms): 13 s on 4 vCPUs (AMD EPYC).", "r²SCAN single point, 2 runs (20 atoms): 21 s (3×3×3 k-mesh) and 62 s (36 k-points, spin-polarised) on 4 vCPUs (Intel Xeon).", "r²SCAN single point (20 atoms, 144 k-points): 15 s on 16 vCPUs (AMD EPYC).", "r²SCAN relaxation (20 atoms, 36 k-points, 16 steps): 44 s on 16 vCPUs (AMD EPYC).", "r²SCAN single point with band energies (20 atoms, 36 k-points, bands at 99 k-points): 11 s on 16 vCPUs (AMD EPYC).", "r²SCAN single point with band energies, 2 runs (20 atoms, 36 k-points, bands at 22 k-points): 38 to 52 s each on 4 vCPUs (Intel Xeon).", "r²SCAN+SOC single point with band energies, 2 runs (20 atoms, 3×3×3 k-mesh): 15 s (bands at 13 k-points) and 31 s (with a search for the band edges over many further k-points) on 16 vCPUs.", "Together these used 43 vCPU-minutes."]}}